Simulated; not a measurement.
{"formula": "RbBiAuCl6", "space_group": "C2", "property": "effective masses", "method": {"name": "r²SCAN+rVV10 without spin–orbit coupling or phonons, as the bare bands' conductivity masses, averaged over each edge's carriers at 300 K", "program": "The DFT code and BoltzTraP2 26.3.1"}, "notes": ["A carrier's mass is the harmonic mean over directions.", "The distance to the next band is the least at one k-point, among the states within 0.1 eV of the edge.", "The masses are averaged over magnetic domains.", "Spin–orbit coupling on its heavy atoms can change the masses markedly.", "The moments are held in their order, which a real crystal may have lost at 300 K. Another order, even of nearly the same energy, can halve or double a heavy mass.", "The remaining notes are on the crystal's structure and ground state.", "Without a U, the gap in r²SCAN+rVV10 of a compound with moments on an open d shell can be several times too narrow.", "r²SCAN+rVV10 can choose the wrong magnetic order, or give one to a crystal that really has none."], "caution": "Some of these results are doubtful; see the notes after them.", "values": {"electron_mass_mₑ": 12, "electron_masses_by_direction_mₑ": {"along b": 8.2, "at 16° from [101]": 12, "at 12° from [10−1]": 27}, "electron_density_of_states_mass_mₑ": 7.8, "effective_density_of_conduction_states_at_300_K_per_cm3": 5.5e+20, "distance_to_the_next_conduction_band_of_its_spin_eV": 2.47, "hole_mass_mₑ": 20, "hole_masses_by_direction_mₑ": {"along b": 12, "at 12° from [101]": 23, "at 16° from [10−1]": 44}, "hole_density_of_states_mass_mₑ": 13, "effective_density_of_valence_states_at_300_K_per_cm3": 1.1e+21, "distance_to_the_next_valence_band_of_its_spin_eV": 0.8}, "structure": {"cell": {"a": 7.408, "b": 11.355, "c": 6.95, "beta": 96.92}, "sites": [["Rb", "2a", 0, 0, 0], ["Bi", "2b", 0, 0.3494, 0.5], ["Au", "2b", 0, 0.6995, 0.5], ["Cl", "4c", 0.1263, 0.5491, 0.7265], ["Cl", "4c", 0.1696, 0.2129, 0.7604], ["Cl", "4c", 0.187, 0.8504, 0.681]], "relaxed_in": "r²SCAN+rVV10", "starting_structure": "a calculated one from the Alexandria database"}, "ground_state": {"method": "r²SCAN+rVV10", "program": "dft", "energy_above_hull_meV_per_atom": 98, "magnetic_order": "antiferromagnetic"}, "notes_on_the_results": {"notes": ["The gap of these bands, 0.79 eV, is well under HSE06's, 1.74, so their edges may be other states than the real ones, or have other shapes.", "The magnetic cell is twice as large as the crystal's primitive cell. That folds the bands, so the next band can be the same one, brought from another wavevector."], "on_the_method": {"known_error": "We have no test on magnets or on bands as narrow as its electrons' and holes', whose masses depend strongly on the functional, and whose real carriers often hop as small polarons."}}, "run_times": {"this_property": ["r²SCAN+rVV10 single point with band energies, 5 runs (18 atoms, 90 k-points, spin-polarised): from 51 s (bands at 1 k-point) to 10 min (bands at 320 k-points) on 16 vCPUs (Intel Xeon), summing to 30 min.", "BoltzTraP2, band interpolation and Boltzmann transport (18 atoms, 4 bands, 204 irreducible k-points): 3 s on 4 vCPUs (AMD EPYC).", "Together these used 7.9 vCPU-hours."]}}